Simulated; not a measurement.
{"material": "amorphous Si₄₄H₃₅N₂₁ at 2.354 g/cm³", "family": "covalent amorphous films", "design": {"base": "Si", "second": "N", "second_percent": 21, "third": "H", "third_percent": 35, "fourth": null, "fourth_percent": 0, "packing": 100}, "nominal_atomic_percent": {"H": 35.0, "N": 21.0, "Si": 44.0}, "method": "One cell of this glass, which learned potentials quenched from the melt and DFT then relaxed. One cell's values scatter about the glass's. Springs hindered gas molecules from forming while it was hot, and where there is Si they also hinder any O from bonding to C or H. The density is an input. So fast a quench leaves far more dangling bonds than a real film has, and the composition may really crystallise or unmix. VASP then calculated the cells in r²SCAN+rVV10 at one k-point, without spin. A cell counts as relaxed if no force is over 0.15 eV/Å. A learned potential proposes how the ions follow a strain or a field, and directions in which it slides are pinned. That can leave one cell's modulus a fifth too high. The moduli are Voigt's averages, an upper bound. Neighbours are counted within 0.4 Å of the sum of their covalent radii but not across four-membered rings, and their means are over the atoms other than hydrogen. The mean bond length averages each kind of bond's median, and leaves out bonds to hydrogen. The formation energy is from the elements' crystals and molecules, whose runs had their own cutoff and k-meshes, with no correction. The electrons' responses are plain r²SCAN's. The spectrum is of independent electrons on a finer mesh, with the empty bands raised by HSE06's shift. The index is at 633 nm, from ε∞ in a finite field, with that spectrum's dispersion. A defect's absorption can pull a cell's index below √ε∞.", "check_against_measurements": {"summary": "Against measurements on deposited films, at their measured densities, this method's mean error, and its root-mean-square error in a change, were: Young's modulus 15% high and 31% (9 cases, and 4 with no value); index 31% high and 76% (10 cases, and 7 with no value); dielectric constant κ 4% low and 23% (13 cases, and 1 with no value). Over amorphous materials of all sorts, they were 1% high and 2% for 50 bond lengths, and 1% high and 13% for 53 coordination numbers. The index did no better than predicting no change. No formation energy or thermal conductivity was compared.", "properties": {"Young's modulus": {"bar": "missed, with an error in a change of 31%, against a bar of 22% and 143% for predicting no change", "least_change_taken_as_resolved": "37%"}, "dielectric constant κ": {"bar": "missed, with an error in a change of 23%, against a bar of 15% and 40% for predicting no change", "least_change_taken_as_resolved": "27%"}, "mean bond length": {"bar": "missed, with an error in a change of 2.7% among films, against a bar of 2% and 22% for predicting no change", "least_change_taken_as_resolved": "4%"}, "mean coordination number": {"bar": "missed, with an error in a change of 13% (15% among films), against a bar of 10% and 69% for predicting no change", "least_change_taken_as_resolved": "17%"}}, "failed": {"refractive index": "an error in a change of 76%, against a bar of 3.5% and 18% for predicting no change"}}, "atoms_in_the_cell": {"H": 46, "N": 28, "Si": 58}, "density_g_per_cm3": 2.354, "youngs_modulus_gpa": 113.846, "mean_coordination": 3.744, "mean_bond_length_angstrom": 1.981, "formation_energy_ev_per_atom": -0.261, "pressure_gpa": 5.168, "static_dielectric_constant": 9.749, "refractive_index": 2.628, "bulk_modulus_gpa": 86.735, "shear_modulus_gpa": 44.428, "electronic_dielectric_constant": 7.192, "hse06_gap_between_levels_at_gamma_ev": 1.057, "failures": [], "structure_from_the_learned_potential": {"cubic_cell_side_angstrom": 11.34, "positions_angstrom": {"H": [[8.793, 7.329, 8.105], [8.268, 4.394, 8.419], [6.244, 4.796, 9.513], [2.075, 1.105, 0.753], [4.026, 5.045, 5.046], [5.472, 2.181, 8.3], [9.913, 8.708, 0.486], [3.094, 3.313, 4.954], [3.396, 1.398, 5.973], [10.954, 5.55, 9.119], [7.593, 6.572, 0.798], [5.168, 7.803, 2.713], [7.282, 0.526, 1.598], [2.931, 4.445, 3.813], [11.202, 4.169, 10.849], [9.337, 6.649, 10.385], [2.139, 0.168, 6.916], [0.388, 6.285, 7.405], [4.84, 0.678, 1.553], [2.992, 6.803, 7.49], [8.241, 4.542, 6.042], [1.67, 1.584, 10.219], [4.543, 9.099, 7.079], [10.664, 7.599, 8.542], [7.41, 4.949, 11.292], [6.402, 7.308, 4.876], [2.937, 8.909, 5.325], [3.584, 7.413, 3.602], [6.38, 0.451, 3.453], [5.798, 0.486, 11.19], [1.254, 2.215, 2.711], [9.229, 1.372, 1.699], [7.378, 5.929, 7.385], [6.781, 2.633, 11.155], [8.36, 1.251, 3.422], [1.303, 1.719, 5.181], [2.538, 5.817, 5.633], [3.48, 1.415, 3.288], [7.101, 6.512, 9.58], [8.674, 6.93, 5.897], [0.07, 9.194, 10.127], [0.9, 3.438, 4.559], [4.429, 0.332, 7.148], [1.409, 3.754, 0.851], [4.642, 2.014, 10.804], [4.808, 5.999, 2.972]], "N": [[10.616, 5.353, 5.257], [1.637, 7.172, 9.784], [10.247, 10.403, 7.488], [7.954, 8.84, 10.096], [5.872, 9.689, 1.257], [3.408, 10.235, 2.707], [0.742, 11.015, 2.463], [1.858, 6.488, 5.303], [5.931, 6.525, 5.32], [8.267, 5.655, 3.68], [10.112, 7.308, 2.702], [9.886, 3.377, 3.425], [1.926, 8.951, 0.724], [1.23, 8.459, 3.359], [7.223, 3.568, 2.2], [0.551, 5.255, 2.71], [2.98, 4.042, 2.887], [1.289, 9.165, 7.749], [7.403, 7.255, 1.524], [5.055, 7.275, 0.082], [11.0, 8.099, 5.59], [0.523, 10.674, 5.251], [2.72, 6.067, 0.892], [3.771, 5.458, 9.618], [9.468, 4.978, 1.226], [5.007, 4.379, 0.503], [0.179, 6.521, 0.295], [9.939, 9.761, 3.687]], "Si": [[2.458, 7.827, 4.416], [5.85, 7.976, 1.444], [8.384, 7.237, 2.932], [6.116, 6.619, 7.04], [9.655, 1.727, 3.97], [1.68, 7.341, 0.282], [7.217, 10.046, 5.719], [4.586, 8.413, 10.136], [3.191, 7.023, 8.92], [10.735, 6.059, 1.728], [8.987, 3.294, 9.112], [8.054, 1.11, 9.045], [1.906, 4.764, 1.802], [0.599, 5.547, 10.205], [7.424, 10.393, 1.662], [8.73, 11.198, 7.086], [6.005, 8.874, 7.263], [0.291, 6.536, 5.975], [4.001, 0.274, 8.566], [11.101, 0.234, 8.558], [3.881, 3.01, 0.241], [6.776, 2.411, 5.562], [4.047, 2.746, 2.551], [10.693, 2.472, 7.734], [4.225, 5.81, 0.073], [1.801, 9.67, 2.298], [11.229, 4.322, 4.015], [10.908, 8.35, 3.823], [8.882, 9.638, 11.337], [3.223, 2.842, 6.317], [2.946, 9.89, 10.905], [1.922, 10.534, 8.779], [0.055, 9.559, 6.483], [0.925, 1.206, 1.681], [6.497, 9.472, 9.414], [4.416, 10.621, 1.31], [5.213, 5.066, 8.505], [6.019, 0.313, 9.746], [1.855, 0.377, 5.484], [1.489, 3.529, 7.663], [8.681, 4.333, 2.638], [6.099, 3.401, 3.554], [5.217, 5.405, 4.244], [9.776, 3.808, 11.285], [5.301, 3.178, 7.208], [5.849, 0.357, 4.841], [2.47, 1.929, 9.018], [8.345, 7.28, 9.506], [8.228, 9.451, 3.686], [10.971, 11.11, 3.814], [10.254, 1.695, 0.682], [3.639, 11.294, 4.071], [2.493, 4.156, 9.813], [9.063, 1.908, 6.129], [8.901, 5.614, 5.29], [0.491, 8.313, 9.027], [9.73, 0.206, 10.397], [6.644, 3.875, 0.596]]}}, "structure_relaxed_by_dft": {"cubic_cell_side_angstrom": 11.34, "positions_angstrom": {"H": [[8.794, 7.371, 8.11], [8.321, 4.433, 8.378], [6.314, 4.748, 9.507], [2.104, 1.159, 0.744], [4.045, 4.978, 5.176], [5.463, 2.106, 8.34], [9.905, 8.738, 0.466], [3.38, 3.01, 4.819], [3.429, 1.25, 6.153], [11.004, 5.471, 9.105], [7.638, 6.627, 0.71], [5.19, 7.748, 2.708], [7.318, 0.535, 1.699], [2.849, 4.499, 3.879], [11.302, 4.102, 10.866], [9.215, 6.609, 10.38], [2.368, 11.151, 6.874], [0.259, 6.338, 7.413], [4.812, 0.653, 1.532], [3.033, 6.862, 7.476], [8.212, 4.502, 6.002], [1.289, 1.803, 9.986], [4.521, 9.081, 7.129], [10.618, 7.479, 8.689], [7.519, 4.974, 11.267], [6.36, 7.328, 4.918], [2.861, 8.947, 5.37], [3.603, 7.46, 3.66], [6.376, 0.473, 3.433], [6.166, 0.569, 0.016], [1.23, 2.231, 2.725], [9.241, 1.334, 1.607], [7.395, 5.926, 7.424], [6.823, 2.719, 11.109], [8.38, 1.212, 3.319], [1.381, 1.626, 5.292], [2.497, 5.855, 5.684], [3.462, 1.43, 3.289], [6.984, 6.63, 9.528], [8.652, 6.89, 5.908], [0.028, 9.142, 10.153], [0.941, 3.424, 4.55], [4.489, 0.187, 7.538], [1.434, 3.751, 0.892], [4.689, 2.102, 10.913], [4.714, 6.048, 3.087]], "N": [[10.603, 5.326, 5.235], [1.67, 7.139, 9.76], [10.129, 10.385, 7.408], [7.939, 8.902, 10.093], [5.901, 9.702, 1.308], [3.406, 10.207, 2.712], [0.761, 11.032, 2.46], [1.819, 6.502, 5.296], [5.903, 6.536, 5.366], [8.3, 5.646, 3.647], [10.102, 7.319, 2.618], [9.913, 3.35, 3.402], [1.931, 8.988, 0.679], [1.226, 8.459, 3.337], [7.249, 3.562, 2.194], [0.54, 5.265, 2.697], [2.956, 4.099, 2.954], [1.109, 9.057, 7.665], [7.4, 7.246, 1.48], [5.009, 7.363, 0.063], [10.92, 8.063, 5.505], [0.493, 10.651, 5.247], [2.731, 6.094, 0.892], [3.827, 5.442, 9.63], [9.505, 4.947, 1.191], [5.104, 4.499, 0.606], [0.206, 6.501, 0.247], [9.931, 9.765, 3.644]], "Si": [[2.435, 7.859, 4.439], [5.855, 7.992, 1.425], [8.384, 7.216, 2.884], [6.128, 6.616, 7.081], [9.636, 1.707, 3.936], [1.695, 7.379, 0.258], [7.163, 10.007, 5.691], [4.557, 8.526, 10.122], [3.24, 7.019, 8.921], [10.748, 6.057, 1.673], [9.041, 3.299, 9.027], [8.068, 1.13, 9.047], [1.926, 4.802, 1.81], [0.678, 5.53, 10.164], [7.45, 10.404, 1.682], [8.633, 11.208, 7.052], [5.995, 8.892, 7.317], [0.244, 6.533, 5.967], [3.893, 0.24, 8.94], [11.068, 0.233, 8.411], [3.97, 3.127, 0.367], [6.708, 2.417, 5.59], [4.019, 2.789, 2.658], [10.72, 2.474, 7.587], [4.25, 5.854, 0.089], [1.803, 9.661, 2.253], [11.251, 4.308, 4.006], [10.897, 8.338, 3.762], [8.9, 9.699, 11.308], [3.185, 2.728, 6.252], [2.938, 10.08, 10.775], [1.815, 10.455, 8.634], [11.273, 9.507, 6.431], [0.946, 1.226, 1.675], [6.476, 9.606, 9.447], [4.401, 10.587, 1.29], [5.251, 5.03, 8.528], [6.043, 0.498, 9.886], [1.899, 0.248, 5.52], [1.446, 3.632, 7.463], [8.719, 4.312, 2.612], [6.113, 3.429, 3.551], [5.18, 5.397, 4.312], [9.847, 3.815, 11.218], [5.218, 3.11, 7.257], [5.835, 0.342, 4.819], [2.377, 2.061, 8.969], [8.281, 7.334, 9.493], [8.224, 9.434, 3.684], [10.979, 11.1, 3.798], [10.292, 1.694, 0.623], [3.654, 11.232, 4.077], [2.581, 4.085, 9.999], [8.982, 1.903, 6.08], [8.891, 5.583, 5.273], [0.445, 8.271, 9.045], [9.794, 0.219, 10.313], [6.708, 3.942, 0.587]]}}, "run_times": ["melt and quenches on learned NEPs in LAMMPS, and an anneal on PET-MAD-S 1.6, 6 runs (129 to 132 atoms): 6,077 to 7,812 s each on 4 vCPUs (AMD EPYC).", "r²SCAN+rVV10 relaxation in VASP, 6 runs (129 to 132 atoms): 431 to 1,365 s each on 16 vCPUs (AMD EPYC, Intel Xeon).", "r²SCAN response to a field in VASP, 4 runs (132 atoms): 709 to 1,767 s each on 16 vCPUs (AMD EPYC, Intel Xeon).", "r²SCAN+rVV10 force constants in VASP, 4 runs (132 atoms): 614 to 1,068 s each on 16 vCPUs (AMD EPYC).", "r²SCAN+rVV10 elastic constants in VASP, 6 runs (129 to 132 atoms): 714 to 1,397 s each on 16 vCPUs (AMD EPYC, Intel Xeon).", "HSE06 levels in VASP, 4 runs (132 atoms): 115 to 150 s each on 16 vCPUs (AMD EPYC).", "r²SCAN optical spectrum in VASP, 4 runs (132 atoms): 417 to 486 s each on 16 vCPUs (AMD EPYC)."]}